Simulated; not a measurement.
{"formula": "BaLa4Mg5", "space_group": "P4/mmm", "property": "magnetic ground state among collinear orders", "method": {"name": "r²SCAN", "program": "dft", "known_error": "On metals with no moment on V to Ni or in an f shell in our tests, it told rightly whether a magnet has a net moment or is an antiferromagnet in 4 of 7, gave moments to 7 of 18 that have no magnetic order, and made weak magnets' moments several times too large. Its competing phases and elements may have used any of our builds. Put on one zero, their energies agreed within 0.13 meV per atom in nine of ten, but about one magnetic run in fifty ended in another state."}, "notes": ["The moments are spins alone, and a site's is that within a sphere whose radius is about 0.4 of its atom's shortest bond.", "A label such as La1 counts that element's sites, in the structure's order.", "The polarisation is averaged over about 0.1 eV."], "caution": "Some of these results are doubtful; see the notes after them.", "values": {"magnetic_order": "ferrimagnetic", "kind_of_order_is_decided_in_this_method": false, "net_moment_μB_per_formula_unit": 0.13, "magnetisation_T": 0.004, "site_moments_μB": {"La1": 0.09, "La2": -0.06}, "spin_polarisation_at_fermi_level_percent": 14, "list_of_orders": [{"order": "weak moments", "energy_meV_per_magnetic_atom": 0}, {"order": "no moments", "energy_meV_per_magnetic_atom": 0.9}]}, "structure": {"cell": {"a": 4.031, "c": 20.526}, "sites": [["Ba", "1a", 0, 0, 0], ["La", "2g", 0, 0, 0.215], ["La", "2g", 0, 0, 0.4043], ["Mg", "1d", 0.5, 0.5, 0.5], ["Mg", "2h", 0.5, 0.5, 0.1204], ["Mg", "2h", 0.5, 0.5, 0.309]], "relaxed_in": "r²SCAN", "starting_structure": "a calculated one from the Alexandria database"}, "ground_state": {"method": "r²SCAN", "program": "dft", "energy_above_hull_meV_per_atom": 16}, "notes_on_the_results": {"notes": ["By their coarse meshes of k-points, the list's energies can be several meV off.", "The magnetic order is undecided, since the lowest states are too close to rank with confidence. The values are for one of them. Spins are opposed in all of the La1–La2 pairs at 3.88 Å and in none of the La2–La2 pairs at 3.93 Å. DFT often gives a metal weak moments that the real one lacks, so this one's may not be real.", "No state is clearly lower than this one, of those found from six collinear starts. The list's distances and energies, per La, are from rougher runs with fewer k-points, on the structure relaxed from parallel spins. With the full k-points, and relaxed only where that promised a gain, the best other state whose large spins aren't parallel, which has no moments, lies 1.1 meV per La higher. One rougher run, whose opposed spins are slight within the atomic spheres, ended 2.2 meV per La below parallel spins, and isn't counted among the other states."]}}